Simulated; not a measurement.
{"formula": "Y2AgAuO4", "space_group": "P-6m2", "property": "band gap under pressure", "method": {"name": "r²SCAN, from cells of slightly less and more volume with the shape and atoms relaxed, at 0 K", "program": "dft", "known_error": "In our tests of r²SCAN on nine mostly stiff crystals without moments, the gap's dE/d ln V was on average 1.0 eV from the measured one and its dE/dP 7 meV per GPa, though a soft crystal's error per GPa can be many times that."}, "notes": ["The slopes leave out spin–orbit coupling, which can change them.", "The remaining notes are on the crystal's structure and ground state.", "r²SCAN puts Cu's and Ag's filled d levels too high, so such a compound's gap is typically 0.8 to 1.5 eV too narrow, and can close.", "With spin–orbit coupling a gap in r²SCAN is usually too narrow, so it needn't be nearer the real one than the gap without."], "caution": "Some of these results are doubtful; see the notes after them.", "values": {"gap_slope_with_pressure_meV_per_GPa": 12.3, "gap_slope_with_log_volume_eV": -1.44, "least_direct_gap_slope_with_log_volume_eV": null, "hydrostatic_bulk_modulus_GPa": 117}, "structure": {"cell": {"a": 3.529, "c": 12.233}, "sites": [["Ag", "1a", 0, 0, 0], ["Y", "2h", "1/3", "2/3", 0.2528], ["Au", "1f", "2/3", "1/3", 0.5], ["O", "2g", 0, 0, 0.1682], ["O", "2i", "2/3", "1/3", 0.3348]], "relaxed_in": "r²SCAN", "starting_structure": "a calculated one from the Open Quantum Materials Database"}, "ground_state": {"method": "r²SCAN", "program": "dft", "energy_above_hull_meV_per_atom": 51, "band_gap_eV": 2.66, "band_gap_with_spin_orbit_eV": 2.45, "magnetic_order": "none"}, "notes_on_the_results": {"notes": ["With 2% less and more volume (steps of 0.02 in ln V), and the shape and atoms relaxed, the pressure changes by +2.43 and −2.24 GPa, which is a bulk modulus of 117 GPa. Each 1% of volume changes a by 0.42% and c by 0.15%.", "The r²SCAN gap changes by +28 meV when squeezed and by −29 meV when stretched, so dE/d ln V is −1.44 eV and dE/dP is 12.3 meV per GPa.", "The least direct gap changes by −38 meV when squeezed and by +24 meV when stretched. Those make no single slope. The squeezed side alone gives a dE/d ln V of 1.91 eV and the stretched side 1.21, and neither counts as a result."]}, "run_times": {"this_property": ["r²SCAN relaxation in a fixed cell, 5 runs (8 atoms, 363 k-points): from 14 s (1 step) to 19 s (3 steps) on 4 vCPUs (AMD EPYC), summing to 80 s.", "r²SCAN single point with band energies, 3 runs (8 atoms, 98 k-points): from 9 s (bands at 39 k-points) to 11 s (bands at 45 k-points) on 4 vCPUs (AMD EPYC), summing to 30 s.", "Together these used 7.3 vCPU-minutes."]}}